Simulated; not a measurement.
{"formula": "MgTa2O6", "space_group": "P321", "property": "relaxed structure and formation energy", "method": {"name": "r²SCAN", "program": "dft", "known_error": "On oxides and halides in our tests, it missed measured formation enthalpies by 0.07 eV per atom and volumes by 1% on average. Its competing phases and elements may have used one too. Put on one zero, their energies agreed within 0.13 meV per atom in nine of ten, but about one magnetic run in fifty ended in another state."}, "notes": ["A learned potential took the relaxation's first steps, and DFT finished it. No distortion of lower symmetry was looked for, except any that an order of spins or orbitals brings, so the crystal may be unstable against one.", "The values with spin–orbit coupling rest on a further run, with no atom moved. All the others leave it out.", "The hull is built from a list of measured and predicted phases of these elements, in the same method. Most of those were relaxed by a learned potential and then loosely by DFT, which in a few left the potential's cell as it was.", "In our tests the cohesive energies of 22 transition metals missed by 0.4 eV per atom on average, and a compound carries its elements' errors in proportion.", "A label such as Mg1 counts that element's sites, in the structure's order.", "The formation energy is relative to hcp Mg, bcc Ta and O₂ molecules.", "In a wide-gap oxide of Ti, V, Nb, Ta, Mo or W, the gap in r²SCAN is typically 0 to 15% below the measured edge of absorption, by our tests."], "structure": {"cell": {"a": 8.681, "c": 4.549}, "sites": [["Mg", "1a", 0, 0, 0], ["Mg", "2d", "1/3", "2/3", 0.4937], ["Ta", "3e", 0.636, 0, 0], ["Ta", "3f", 0.301, 0, 0.5], ["O", "6g", 0.1017, 0.5414, 0.7379], ["O", "6g", 0.1095, 0.8793, 0.7647], ["O", "6g", 0.2109, 0.779, 0.2584]], "relaxed_in": "r²SCAN", "before_relaxation": {"source": "a calculated one from the Alexandria database", "space_group": "P321", "cell": {"a": 8.779, "c": 4.586}, "sites": [["Mg", "1a", 0, 0, 0], ["Mg", "2d", "1/3", "2/3", 0.4937], ["Ta", "3e", 0.6371, 0, 0], ["Ta", "3f", 0.3022, 0, 0.5], ["O", "6g", 0.101, 0.5417, 0.7383], ["O", "6g", 0.1106, 0.8796, 0.7649], ["O", "6g", 0.2104, 0.7792, 0.2589]]}}, "values": {"formation_energy_eV_per_atom": -3.121, "energy_above_hull_meV_per_atom": 20, "cohesive_energy_eV_per_atom": 6.97, "band_gap_eV": 4.05, "gap_is_direct": false, "least_direct_gap_eV": 4.1, "density_g_per_cm3": 8.09, "volume_Å3_per_atom": 11.0, "magnetic_order": "none", "formation_energy_with_spin_orbit_eV_per_atom": -3.118, "band_gap_with_spin_orbit_eV": 4.03, "least_direct_gap_with_spin_orbit_eV": 4.08, "dimensions_of_bonding": 3, "is_polar": false, "nearest_neighbours_Å": {"Ta–O": 1.89, "Mg–O": 2.04}, "neighbours": {"Mg1": "6 O at 2.04 Å [MgO₆ octahedron, angles 83 to 95°]", "Mg2": "6 O (3 at 2.06 and 3 at 2.07 Å) [MgO₆ octahedron, angles 85 to 96°]", "Ta1 and Ta2": "6 O at 1.89 to 2.12 Å [TaO₆ octahedron, uneven bonds, angles 78 to 106°]", "O1 and O3": "2 Ta at 1.90 to 2.11 Å and 1 Mg at 2.06 to 2.07 Å", "O2": "2 Ta at 1.89 and 2.12 Å and 1 Mg at 2.04 Å"}, "shortest_distances_of_other_pairs_Å": {"Mg–Ta": 3.04, "Ta–Ta": 3.69}, "lowest_mixture_of_other_formulas": [{"formula": "Ta2O5", "space_group": "C2/c", "share_of_atoms": 0.583, "formation_energy_eV_per_atom": -3.09, "structure_is_by_analogy": true}, {"formula": "Mg4Ta2O9", "space_group": "P-3c1", "share_of_atoms": 0.417, "formation_energy_eV_per_atom": -3.098, "structure_is_from": "the Materials Project"}], "energy_above_that_mixture_meV_per_atom": -28}, "measured": ["Measured on MgTa2O6 (P42/mnm): band gap 4.28 eV (absorption edge in optical transmission).", "Measured on MgTa2O6 (P42/mnm): optical gap 4.28 eV (at an unstated temperature, from the absorption edge in transmission, on a single crystal).", "Measured on MgTa2O6 (P42/mnm): volume 11.38 Å³/atom (diffraction)."], "notes_on_the_results": {"notes": ["Through its 6 O, each Mg shares edges with 3 Ta, and corners with 6 Ta. Through its 6 O, Ta1 shares an edge with 1 Mg, and corners with 4 Mg and 6 Ta (Ta–O–Ta 134 to 136°). Through its 6 O, Ta2 shares edges with 2 Mg, and corners with 2 Mg and 6 Ta (Ta–O–Ta 134 to 136°).", "The crystal lies 20 meV per atom above another structure of this formula, one built by analogy with a form of CdTa₂O₆, in space group Pbcn. That structure has a formation energy of −3.141 eV per atom and 11.3 Å³ per atom, and is listed with 36 atoms in its primitive cell. On its own mesh of k-points, that structure's gap is 4.7 eV in r²SCAN.", "Another structure of this formula, a measured one (COD 2002433) in space group P4_2/mnm, lies 14 meV per atom below the crystal.", "No moments survive from a start with parallel spins.", "The band gap is indirect, from a point near k = (0.02, 0, 0.43) to K. The least direct gap lies at M. Here k is in the reciprocal axes of the conventional cell."]}, "run_times": {"relaxation_and_ground_state": ["The learned potential PET-MAD, first guess at the structure, which DFT may not use (27 atoms): 17 s on 4 vCPUs (AMD EPYC).", "r²SCAN single point, 2 runs (27 atoms, 36 k-points): 15 s and 30 s (spin-polarised) on 4 vCPUs (AMD EPYC).", "r²SCAN single point (27 atoms, 180 k-points): 14 s on 16 vCPUs (AMD EPYC).", "r²SCAN relaxation (27 atoms, 36 k-points, 5 steps): 10 s on 16 vCPUs (AMD EPYC).", "r²SCAN single point with band energies, 2 runs (27 atoms, 36 k-points): 15 s (bands at 37 k-points) and 18 s (bands at 56 k-points) on 16 vCPUs (AMD EPYC).", "r²SCAN single point with band energies (27 atoms, 36 k-points, bands at 12 k-points): 19 s on 4 vCPUs (AMD EPYC).", "r²SCAN+SOC single point with band energies (27 atoms, 36 k-points, bands at 11 k-points): 21 s on 16 vCPUs (AMD EPYC).", "Together these used 26 vCPU-minutes."]}}